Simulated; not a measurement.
{"formula": "K4CuGe2O7", "space_group": "P-1", "property": "band gap", "method": {"name": "HSE06, without phonons or spin–orbit coupling", "program": "dft", "known_error": "In our tests on nine magnetic oxides of copper, HSE06's gap was always wider than the measured one, by 1.4 eV on average."}, "notes": ["Whether the gap is direct is judged in the zone of the magnetic cell, which is twice as large as the crystal's primitive cell and folds its bands.", "Excitations within a partly filled d shell can absorb light far below this gap.", "The remaining notes are on the crystal's structure and ground state.", "r²SCAN can choose the wrong magnetic order, or give one to a crystal that really has none."], "structure": {"cell": {"a": 6.122, "b": 6.951, "c": 6.982, "alpha": 114.36, "beta": 98.27, "gamma": 105.91}, "sites": [["K", "2i", 0.193, 0.4262, 0.7809], ["K", "2i", 0.4415, 0.95, 0.7226], ["Cu", "1a", 0, 0, 0], ["Ge", "2i", 0.2669, 0.431, 0.2697], ["O", "1h", 0.5, 0.5, 0.5], ["O", "2i", 0.0051, 0.7461, 0.7349], ["O", "2i", 0.2776, 0.6766, 0.2625], ["O", "2i", 0.3065, 0.2209, 0.0392]], "relaxed_in": "r²SCAN", "starting_structure": "a calculated one from the Open Quantum Materials Database"}, "values": {"band_gap_eV": 3.95, "gap_type": "direct", "least_direct_gap_eV": 3.95, "sizes_of_the_largest_moments_within_atomic_spheres_μB": {"Cu": 0.7}}, "ground_state": {"method": "r²SCAN", "program": "dft", "energy_above_hull_meV_per_atom": 38, "band_gap_eV": 1.77, "magnetic_order": "antiferromagnetic"}, "run_times": {"this_property": ["HSE06 single point with band energies (28 atoms, 18 k-points, bands at 8 k-points, spin-polarised): 2.4 min on 16 vCPUs (Intel Xeon)."]}}